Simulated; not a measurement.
{"formula": "AgMn6(P3O10)(P2O7)2", "space_group": "P2_1/m", "property": "electric field gradients and quadrupole couplings", "method": {"name": "r²SCAN+U (U = 1.7 eV on Mn)", "program": "dft", "known_error": "In our tests on 74 crystals, none a known magnet or with a U, 83 quadrupole couplings lay typically 10% from the measured ones, but small ones can be far off, and in four salts with nearly degenerate d orbitals Fe's Mössbauer splittings were mostly 1.6 to 3 times too large."}, "notes": ["The gradients are for atoms at rest. Vzz is the tensor's principal value of largest size. A coupling is the size of eQVzz/h, for the isotope's tabulated quadrupole moment Q (Stone, IAEA, INDC(NDS)-0833, 2021). A site's number counts its element's sites in the structure's order.", "The gradients are those of the magnetic state, whose order, uneven filling of the orbitals or slight distortion can give a site a gradient or an asymmetry that the structure's symmetry forbids. Where it makes a site's atoms differ, the largest is given. An NQR line leaves out the hyperfine field of that order, which would split it.", "The remaining notes are on the crystal's structure and ground state.", "In our tests on oxides of divalent Mn or Ni, the gap in r²SCAN with a U was mostly too narrow, by up to 1.8 eV.", "r²SCAN+U can choose the wrong magnetic order, or give one to a crystal that really has none."], "caution": "The crystal's structure or ground state is in some doubt; see the notes after the results.", "structure": {"cell": {"a": 5.361, "b": 26.701, "c": 6.587, "beta": 107.35}, "sites": [["Ag", "2e", 0.2415, 0.25, 0.4117], ["Mn", "4f", 0.1234, 0.6836, 0.2797], ["Mn", "4f", 0.1835, 0.5441, 0.6853], ["Mn", "4f", 0.2111, 0.0984, 0.0856], ["P", "2e", 0.4544, 0.25, 0.9137], ["P", "4f", 0.2463, 0.6679, 0.8075], ["P", "4f", 0.2894, 0.5244, 0.2048], ["P", "4f", 0.3168, 0.11, 0.6145], ["O", "2e", 0.1664, 0.25, 0.7954], ["O", "2e", 0.6366, 0.25, 0.7772], ["O", "4f", 0.0674, 0.6651, 0.9483], ["O", "4f", 0.1175, 0.6944, 0.5992], ["O", "4f", 0.1277, 0.5481, 0.9973], ["O", "4f", 0.1387, 0.5211, 0.3672], ["O", "4f", 0.142, 0.0957, 0.394], ["O", "4f", 0.1558, 0.1227, 0.7648], ["O", "4f", 0.3856, 0.6195, 0.7899], ["O", "4f", 0.4116, 0.0256, 0.1741], ["O", "4f", 0.4578, 0.0584, 0.7053], ["O", "4f", 0.488, 0.6498, 0.3895], ["O", "4f", 0.4952, 0.7035, 0.9328]], "relaxed_in": "r²SCAN+U (U = 1.7 eV on Mn)", "starting_structure": "a measured one from the Crystallography Open Database"}, "values": {"sites": {"Ag": {"Vzz_1e21_V_per_m2": 5.32, "asymmetry": 0.4}, "Mn1": {"Vzz_1e21_V_per_m2": 2.44, "asymmetry": 0.63, "Vzz_axis": "at 70° to its shortest bond (to O)", "isotope": "55Mn", "quadrupole_coupling_size_MHz": 19.5, "highest_NQR_line_MHz": 5.49}, "Mn2": {"Vzz_1e21_V_per_m2": 5.23, "asymmetry": 0.16, "Vzz_axis": "at 89° to its shortest bond (to O)", "isotope": "55Mn", "quadrupole_coupling_size_MHz": 41.8, "highest_NQR_line_MHz": 12.5}, "Mn3": {"Vzz_1e21_V_per_m2": 3.07, "asymmetry": 0.42, "Vzz_axis": "at 81° to its shortest bond (to O)", "isotope": "55Mn", "quadrupole_coupling_size_MHz": 24.5, "highest_NQR_line_MHz": 7.12}, "P1": {"Vzz_1e21_V_per_m2": -4.94, "asymmetry": 0.74}, "P2": {"Vzz_1e21_V_per_m2": 7.78, "asymmetry": 0.08}, "P3": {"Vzz_1e21_V_per_m2": 6.0, "asymmetry": 0.07}, "P4": {"Vzz_1e21_V_per_m2": 6.23, "asymmetry": 0.28}, "O1": {"Vzz_1e21_V_per_m2": 8.64, "asymmetry": 0.28, "isotope": "17O", "quadrupole_coupling_size_MHz": 5.35, "highest_NQR_line_MHz": 1.58}, "O2": {"Vzz_1e21_V_per_m2": 8.81, "asymmetry": 0.05, "isotope": "17O", "quadrupole_coupling_size_MHz": 5.45, "highest_NQR_line_MHz": 1.64}, "O3": {"Vzz_1e21_V_per_m2": 8.96, "asymmetry": 0.42, "isotope": "17O", "quadrupole_coupling_size_MHz": 5.54, "highest_NQR_line_MHz": 1.61}, "O4": {"Vzz_1e21_V_per_m2": 8.85, "asymmetry": 0.36, "isotope": "17O", "quadrupole_coupling_size_MHz": 5.48, "highest_NQR_line_MHz": 1.6}, "O5": {"Vzz_1e21_V_per_m2": 9.37, "asymmetry": 0.42, "isotope": "17O", "quadrupole_coupling_size_MHz": 5.8, "highest_NQR_line_MHz": 1.68}, "O6": {"Vzz_1e21_V_per_m2": 9.15, "asymmetry": 0.57, "isotope": "17O", "quadrupole_coupling_size_MHz": 5.66, "highest_NQR_line_MHz": 1.61}, "O7": {"Vzz_1e21_V_per_m2": 9.22, "asymmetry": 0.42, "isotope": "17O", "quadrupole_coupling_size_MHz": 5.71, "highest_NQR_line_MHz": 1.66}, "O8": {"Vzz_1e21_V_per_m2": 9.01, "asymmetry": 0.58, "isotope": "17O", "quadrupole_coupling_size_MHz": 5.58, "highest_NQR_line_MHz": 1.58}, "O9": {"Vzz_1e21_V_per_m2": 9.33, "asymmetry": 0.45, "isotope": "17O", "quadrupole_coupling_size_MHz": 5.78, "highest_NQR_line_MHz": 1.67}, "O10": {"Vzz_1e21_V_per_m2": 9.13, "asymmetry": 0.45, "isotope": "17O", "quadrupole_coupling_size_MHz": 5.65, "highest_NQR_line_MHz": 1.63}, "O11": {"Vzz_1e21_V_per_m2": 14.6, "asymmetry": 0.19, "isotope": "17O", "quadrupole_coupling_size_MHz": 9.05, "highest_NQR_line_MHz": 2.69}, "O12": {"Vzz_1e21_V_per_m2": 9.1, "asymmetry": 0.37, "isotope": "17O", "quadrupole_coupling_size_MHz": 5.63, "highest_NQR_line_MHz": 1.65}, "O13": {"Vzz_1e21_V_per_m2": 13.4, "asymmetry": 0.37, "isotope": "17O", "quadrupole_coupling_size_MHz": 8.29, "highest_NQR_line_MHz": 2.42}}}, "ground_state": {"method": "r²SCAN+U", "program": "dft", "energy_above_hull_meV_per_atom": 0, "magnetic_order": "ferrimagnetic", "kind_of_order_is_decided_in_this_method": false}, "notes_on_the_results": {"notes": ["By Löwdin's projections, Mn1's d orbitals hold 5.19 electrons, and dxy + dx²−y² − (dxz + dyz)/2 − dz² is +0.01, with z along the axis of Vzz; Mn2's d orbitals hold 5.19 electrons, and dxy + dx²−y² − (dxz + dyz)/2 − dz² is +0.03, with z along the axis of Vzz; Mn3's d orbitals hold 5.19 electrons, and dxy + dx²−y² − (dxz + dyz)/2 − dz² is +0.02, with z along the axis of Vzz. These counts move charge from anions to cations, so they compare only between sites with like neighbours, and to about 0.03 electron. A positive imbalance makes Vzz more positive, but uneven p orbitals, which aren't counted, often outweigh it.", "The remaining notes are on the crystal's structure and ground state.", "The magnetic order is undecided, since the lowest states are too close to rank with confidence.", "The gap depends on the order: in r²SCAN+U and on the same k-points, another state, with opposed spins and no net moment, has a gap that is 0.14 eV wider."]}, "run_times": {"this_property": ["r²SCAN+U single point with electric field gradients (76 atoms, 48 k-points, spin-polarised): 12 min on 16 vCPUs (AMD EPYC).", "r²SCAN+U single point (76 atoms, 48 k-points, spin-polarised): 16 min on 16 vCPUs (AMD EPYC).", "Together these used 7.3 vCPU-hours."]}}